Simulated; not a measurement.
{"formula": "NaZnPOS3", "space_group": "P1", "property": "relaxed structure and formation energy", "method": {"name": "r²SCAN", "program": "dft", "known_error": "On compounds other than oxides and halides in our tests, it missed measured formation enthalpies by 0.06 eV per atom and volumes by 1.6% on average. Its competing phases and elements may have used any of our builds. Put on one zero, their energies agreed within 0.13 meV per atom in nine of ten, but about one magnetic run in fifty ended in another state."}, "notes": ["A learned potential took the relaxation's first steps, and DFT finished it. No distortion of lower symmetry was looked for, except any that an order of spins or orbitals brings, so the crystal may be unstable against one.", "The hull is built from a list of measured and predicted phases of these elements, in the same method. Most of those were relaxed by a learned potential and then loosely by DFT, which in a few left the potential's cell as it was.", "A label such as S1 counts that element's sites, in the structure's order.", "Our list of phases has no other structure of this formula, so none was compared.", "The gap in r²SCAN is typically 20 to 30% too narrow, by our tests."], "values": {"formation_energy_eV_per_atom": -1.127, "energy_above_hull_meV_per_atom": 58, "cohesive_energy_eV_per_atom": 3.65, "band_gap_eV": 3.62, "gap_is_direct": false, "least_direct_gap_eV": 3.76, "density_g_per_cm3": 2.66, "volume_Å3_per_atom": 20.61, "magnetic_order": "none", "dimensions_of_bonding": 3, "is_polar": true, "nearest_neighbours_Å": {"P–O": 1.54, "Zn–O": 2.01, "P–S": 2.04, "Na–O": 2.3}, "neighbours": {"Na": "1 O at 2.30 Å and 4 S at 2.78 to 3.05 Å [1 more S at 3.58 Å]", "Zn": "1 O at 2.01 Å and 3 S (1 at 2.31, 1 at 2.32 and 1 at 2.34 Å) [ZnOS₃ tetrahedron, angles 97 to 121°]", "P": "1 O at 1.54 Å and 3 S (1 at 2.04, 1 at 2.05 and 1 at 2.06 Å)", "O": "1 P at 1.54 Å, 1 Zn at 2.01 Å (P–O–Zn 135°) and 1 Na at 2.30 Å", "S1": "1 P at 2.06 Å, 1 Zn at 2.34 Å (P–S–Zn 118°) and 2 Na at 2.80 and 3.05 Å", "S2 and S3": "1 P at 2.04 to 2.05 Å, 1 Zn at 2.31 to 2.32 Å (P–S–Zn 113 to 118°) and 1 Na at 2.78 to 2.86 Å"}, "shortest_distances_of_other_pairs_Å": {"Na–P": 3.18, "Na–Zn": 3.64}, "lowest_mixture_of_other_formulas": [{"formula": "Na2P2S6", "space_group": "P2_1/m", "share_of_atoms": 0.476, "formation_energy_eV_per_atom": -0.697, "structure_is_from": "the Materials Project"}, {"formula": "ZnS", "space_group": "F-43m", "share_of_atoms": 0.286, "formation_energy_eV_per_atom": -0.982, "structure_is_from": "the Materials Project"}, {"formula": "NaPO3", "space_group": "P-1", "share_of_atoms": 0.238, "formation_energy_eV_per_atom": -2.407, "structure_is_from": "the Materials Project"}], "energy_above_that_mixture_meV_per_atom": 58}, "structure": {"cell": {"a": 5.583, "b": 5.812, "c": 5.797, "alpha": 63.45, "beta": 63.34, "gamma": 64.79}, "sites": [["Na", "1a", 0, 0, 0], ["Zn", "1a", 0.3581, 0.5196, 0.5985], ["P", "1a", 0.1147, 0.2774, 0.362], ["O", "1a", 0.183, 0.2891, 0.5853], ["S", "1a", 0.0125, 0.9255, 0.5064], ["S", "1a", 0.4447, 0.3355, 0.0099], ["S", "1a", 0.7759, 0.5691, 0.2611]], "relaxed_in": "r²SCAN", "before_relaxation": {"source": "a calculated one from the Open Quantum Materials Database", "space_group": "P1", "cell": {"a": 5.711, "b": 5.791, "c": 5.863, "alpha": 62.91, "beta": 63.17, "gamma": 64.99}, "sites": [["Na", "1a", 0, 0, 0], ["Zn", "1a", 0.4047, 0.4868, 0.588], ["P", "1a", 0.1587, 0.2484, 0.3528], ["O", "1a", 0.228, 0.2505, 0.5792], ["S", "1a", 0.0644, 0.8925, 0.4854], ["S", "1a", 0.4755, 0.3355, 0.0004], ["S", "1a", 0.8209, 0.5381, 0.2572]]}}, "notes_on_the_results": {"notes": ["Through its 1 O and 4 S, Na shares an edge with 1 P, and corners with 2 Na (Na–S–Na 165°), 5 Zn and 3 P. Through its 1 O and 3 S, Zn shares corners with 5 Na and 4 P. Through its 1 O and 3 S, P shares an edge with 1 Na, and corners with 3 Na and 4 Zn.", "The formation energy is relative to bcc Na, hcp Zn, black P (measured enthalpies usually start from red P or else from white P, which lies higher), O₂ molecules and orthorhombic S₈.", "No moments survive from a start with parallel spins.", "The band gap is indirect, from a point near k = (0.52, 0.47, 0.29) to a point near k = (0.36, −0.21, 0.09). The least direct gap lies at a point near k = (0.37, −0.23, 0.1). Here k is in the reciprocal axes of the conventional cell."]}, "run_times": {"relaxation_and_ground_state": ["The learned potential PET-MAD, first guess at the structure, which DFT may not use (7 atoms): 17 s on 4 vCPUs (AMD EPYC).", "r²SCAN single point, 2 runs (7 atoms): 14 s (4×4×4 k-mesh, spin-polarised) and 49 s (294 k-points) on 4 vCPUs (Intel Xeon).", "r²SCAN relaxation (7 atoms, 4×4×4 k-mesh, 7 steps): 29 s on 4 vCPUs (Intel Xeon).", "r²SCAN single point with band energies (7 atoms, 4×4×4 k-mesh, bands at 247 k-points): 11 s on 16 vCPUs (Intel Xeon).", "r²SCAN single point with band energies, 2 runs (7 atoms, 4×4×4 k-mesh): 18 s (bands at 45 k-points) and 27 s (bands at 61 k-points) on 4 vCPUs (Intel Xeon).", "Together these used 13 vCPU-minutes."]}}